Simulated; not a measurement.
{"material": "amorphous SiO₂/largely crystalline HfO₂ with an oxide layer of 75% Ge and 25% Dy", "family": "dipole layers between amorphous silica and largely crystalline hafnia", "design": {"dopant": "Dy", "codopant": "Ge", "share": 75}, "added_cations_1e14_per_cm2": {"Dy": 1.81, "Ge": 5.44}, "method": "Learned potentials made this structure. NEP89 quenched the two films, and PET-MAD relaxed them, and then, with every mass set to 25 u, melted the middle of the stack at 5000 K, held it at 3200 K for 4.5 ps, cooled it to 1400 K in 9 ps and then to 100 K, and relaxed it. r²SCAN in our DFT code at 500 eV (PAW, Γ point, dipole correction) then relaxed it for up to 12 steps, towards 0.12 eV/Å. Atoms tagged 0 stayed where the potentials put them, and those tagged 2 moved as one body. The undoped stacks' and crystalline oxides' values were calculated beforehand in our DFT code, with the same PAW files. A threshold shift is the vacuum step of a blank, which is the same stack with a layer of HfO₂, less this stack's. The learned potential is poor for open 4f shells, so it melted Y in place of Dy, and only the DFT relaxation tells the two apart. There Dy is trivalent, with its 4f electrons held in the core, so their levels are left out of the gap.", "check_against_measurements": "This method missed its check: for six elements, differences between mean shifts were 0.32 V off, where 0.25 was allowed and predicting no change gives 0.44. That supports a large change's direction, and not its size. The other quantities are unchecked. Measured with Dy alone, in other stacks: about −0.25 V from a 1 nm cap, of which an unknown share reached the interface (Van Elshocht et al., Journal of Vacuum Science and Technology B 27, 209, 2009). No measured shift was compared for Ge.", "limits": "There is no silicon channel, gate metal or fixed charge, and the layer was put at the interface by hand. The potentials have no explicit long-range electrostatics. PET-MAD's energies favour large dipoles more than r²SCAN's do, so it probably exaggerates differences between layers. The slab's free faces can set its gap. The melt's height is fixed by an assumed volume for each oxide, which the added thickness mostly repeats.", "note": "This is one small glass. Its step scatters from glass to glass by 0.6 to 1.2 V, depending on the layer, so only the mean of many is a prediction. A state's shares are as our DFT code divides it among the atoms, and another division would give other shares.", "caution": "Some of these results are doubtful; see the notes after them.", "zero_of_the_shifts": "The blank only adds HfO₂ to HfO₂, which should shift nothing, yet its vacuum step lies 0.26 ± 0.05 V from that of the stack with no layer, for an unknown cause. So the zero of these shifts is unsure by about that much, and those from the blank were mostly more negative than the measured ones. This layer's mean shift is negative from the blank and positive from the stack with no layer, so the calculation doesn't show which way it moves a threshold.", "threshold_shift_of_all_cells_V": {"mean": -0.14, "standard_error": 0.072, "cells": 127, "mean_from_the_stack_with_no_layer": 0.128}, "r2SCAN": {"vacuum_step_hafnia_less_silica_eV": -0.379, "slab_gap_eV": 3.917, "highest_filled_state_shares": {"O": 0.96, "Si": 0.0, "Hf": 0.04, "Dy": 0.0, "Ge": 0.0}, "lowest_empty_state_shares": {"O": 0.59, "Si": 0.04, "Hf": 0.07, "Dy": 0.03, "Ge": 0.26}, "threshold_shift_V": -0.395, "largest_force_left_eV_per_angstrom": 0.244, "dopants": {"Dy": {"effective_coordination_number": 4.22, "oxygen_bond_angstrom": 2.208, "share_of_its_oxygens_on_Si": 0.3, "share_of_its_oxygens_on_Hf": 0.5}, "Ge": {"effective_coordination_number": 4.09, "oxygen_bond_angstrom": 1.76, "share_of_its_oxygens_on_Si": 0.41, "share_of_its_oxygens_on_Hf": 0.5}}, "Si_O_Si_bridges": 40, "oxygens_on_one_Si": 16, "O_O_bonds": 0}, "structure_from_the_learned_potentials": {"cell_angstrom": [10.5, 10.5, 29.0], "elements": "O O O O O O Si O O O O Si O Si O O O O O O Si Si O O O Si O O Si Si O O Si O O O Si Si O O O Si O Si O Si O O O O O Si Si Si O O Si Si O Si O Si O Si O O O Si O O O Si O O O Hf O O O Hf Hf Hf O O O Hf Hf O O O O O O O O O O O Hf O O Hf O Hf O Hf O O Hf Hf O O Hf O O Hf Hf Hf O O O O O Hf Hf Hf O O O O O O Hf O O O Hf Hf O O Hf Hf O O O O O O O Dy O O O Ge O Ge O Ge Dy Ge Ge O O O O O Ge", "tags": "10001101011011010100010001101011110100110100101110011000110110110010001012112222121121221212222111111221211221212112211222212111121221121112221211111111111111111111111", "positions_angstrom": [[8.726, 7.135, 12.444], [0.661, 9.747, 8.099], [6.392, 0.08, 5.835], [7.056, 6.276, 7.724], [8.921, 1.648, 11.902], [6.582, 4.533, 9.687], [3.548, 4.322, 8.346], [1.721, 9.403, 15.195], [1.014, 5.761, 5.476], [2.296, 8.86, 10.364], [7.483, 8.275, 10.495], [2.032, 4.522, 5.775], [4.068, 7.048, 11.376], [6.509, 9.385, 9.868], [0.21, 8.219, 5.981], [8.543, 2.157, 9.394], [8.786, 9.761, 6.824], [3.473, 5.416, 9.511], [6.623, 9.384, 8.249], [3.448, 2.837, 8.994], [7.683, 5.137, 8.655], [6.588, 2.512, 16.744], [4.848, 4.446, 7.377], [6.923, 8.059, 5.899], [3.56, 4.6, 5.124], [10.203, 6.347, 9.454], [4.724, 4.4, 11.532], [0.083, 6.417, 7.888], [1.654, 10.06, 9.381], [8.781, 2.547, 7.849], [6.996, 0.31, 10.447], [10.486, 7.402, 14.712], [3.664, 8.592, 11.222], [3.607, 9.198, 12.789], [0.452, 0.403, 5.721], [3.166, 1.41, 11.285], [10.4, 6.648, 6.278], [6.131, 1.59, 6.402], [0.652, 5.354, 10.273], [5.495, 4.493, 19.015], [1.228, 3.154, 5.326], [0.92, 4.653, 11.718], [7.602, 1.926, 6.961], [0.953, 1.858, 6.288], [10.102, 7.798, 10.163], [5.069, 4.354, 5.77], [8.721, 5.774, 9.684], [4.99, 9.329, 10.554], [6.536, 2.538, 11.282], [2.431, 1.623, 6.897], [10.278, 2.245, 7.342], [1.61, 1.573, 11.43], [7.834, 1.652, 10.741], [3.51, 1.493, 8.089], [5.62, 2.829, 5.45], [5.017, 1.381, 7.555], [8.934, 8.176, 11.251], [6.294, 4.174, 11.246], [8.871, 6.285, 5.791], [3.639, 5.512, 11.118], [0.875, 0.702, 10.222], [7.275, 6.494, 6.133], [6.529, 0.11, 13.547], [4.128, 5.381, 18.889], [2.263, 4.556, 7.387], [8.531, 4.134, 7.717], [7.02, 4.842, 12.495], [10.399, 9.663, 6.654], [6.222, 5.468, 5.378], [3.064, 0.186, 8.898], [2.392, 5.222, 12.081], [7.186, 9.444, 6.714], [8.304, 5.78, 14.841], [4.107, 10.257, 23.864], [4.331, 9.311, 19.638], [9.45, 7.83, 19.667], [9.343, 2.611, 21.863], [7.603, 7.817, 23.819], [7.609, 10.26, 23.867], [5.854, 3.858, 23.447], [6.045, 2.644, 19.834], [7.606, 1.2, 22.342], [0.331, 9.187, 20.101], [7.531, 1.316, 20.277], [4.104, 2.564, 23.814], [0.759, 8.06, 16.411], [4.109, 6.444, 22.341], [9.356, 0.08, 22.053], [5.398, 5.82, 15.047], [4.103, 5.008, 23.872], [9.805, 8.645, 17.697], [2.349, 2.604, 21.861], [0.609, 5.004, 23.876], [9.351, 7.858, 21.861], [5.858, 0.081, 22.049], [7.563, 6.608, 20.204], [4.398, 9.204, 15.631], [7.432, 3.907, 16.858], [2.243, 2.329, 19.681], [5.863, 1.882, 18.019], [9.17, 1.061, 18.075], [5.858, 9.11, 23.439], [5.852, 2.608, 21.859], [7.537, 5.306, 18.475], [7.604, 5.009, 23.876], [9.338, 2.184, 19.629], [7.908, 3.705, 19.606], [0.599, 2.562, 23.817], [9.353, 3.859, 23.451], [5.981, 8.114, 19.541], [5.858, 5.329, 22.057], [4.164, 1.921, 20.233], [7.606, 6.448, 22.347], [4.283, 6.58, 19.989], [6.432, 6.914, 17.898], [2.36, 9.106, 23.439], [0.61, 6.442, 22.344], [8.099, 9.972, 17.569], [3.97, 6.002, 17.384], [2.365, 7.853, 21.855], [7.598, 2.566, 23.819], [4.113, 7.815, 23.812], [9.357, 5.332, 22.064], [2.229, 9.113, 19.866], [4.106, 1.195, 22.339], [0.82, 5.314, 18.636], [0.66, 6.539, 20.185], [7.807, 9.063, 19.428], [0.591, 1.41, 20.348], [0.614, 7.812, 23.811], [3.826, 1.779, 13.908], [2.358, 5.326, 22.054], [9.357, 9.111, 23.444], [0.433, 3.381, 18.864], [7.906, 9.043, 15.861], [0.607, 10.253, 23.87], [6.91, 4.476, 14.46], [3.931, 10.114, 17.602], [2.8, 4.424, 19.132], [2.354, 0.078, 22.05], [0.605, 1.194, 22.344], [2.355, 3.858, 23.447], [2.484, 0.457, 18.976], [5.859, 7.857, 21.855], [3.442, 1.42, 16.757], [9.326, 0.422, 14.394], [2.404, 8.687, 17.863], [9.387, 6.01, 18.377], [5.49, 3.065, 15.647], [6.218, 7.918, 15.938], [7.304, 1.125, 16.209], [10.406, 5.028, 12.919], [5.914, 9.44, 17.714], [7.668, 0.98, 14.467], [2.984, 4.081, 15.487], [9.881, 0.438, 12.76], [7.67, 2.706, 14.166], [3.788, 2.486, 15.439], [4.906, 0.924, 12.339], [3.134, 8.733, 14.5], [3.733, 5.655, 15.673], [9.459, 9.558, 11.832], [1.267, 6.242, 17.007], [2.926, 6.969, 14.801], [1.007, 3.077, 11.429], [1.049, 0.845, 12.788], [9.56, 6.345, 13.753]]}, "structure_after_r2SCAN": {"cell_angstrom": [10.5, 10.5, 29.0], "elements": "O O O O O O Si O O O O Si O Si O O O O O O Si Si O O O Si O O Si Si O O Si O O O Si Si O O O Si O Si O Si O O O O O Si Si Si O O Si Si O Si O Si O Si O O O Si O O O Si O O O Hf O O O Hf Hf Hf O O O Hf Hf O O O O O O O O O O O Hf O O Hf O Hf O Hf O O Hf Hf O O Hf O O Hf Hf Hf O O O O O Hf Hf Hf O O O O O O Hf O O O Hf Hf O O Hf Hf O O O O O O O Dy O O O Ge O Ge O Ge Dy Ge Ge O O O O O Ge", "tags": "10001101011011010100010001101011110100110100101110011000110110110010001012112222121121221212222111111221211221212112211222212111121221121112221211111111111111111111111", "positions_angstrom": [[8.808, 7.222, 12.481], [0.661, 9.747, 8.099], [6.392, 0.08, 5.835], [7.056, 6.276, 7.724], [8.963, 1.639, 11.86], [6.566, 4.542, 9.666], [3.548, 4.322, 8.346], [1.948, 9.416, 15.064], [1.014, 5.761, 5.476], [2.333, 8.863, 10.361], [7.567, 8.291, 10.483], [2.032, 4.522, 5.775], [4.069, 7.054, 11.394], [6.566, 9.378, 9.86], [0.21, 8.219, 5.981], [8.58, 2.17, 9.39], [8.786, 9.761, 6.824], [3.5, 5.406, 9.525], [6.623, 9.384, 8.249], [3.448, 2.837, 8.994], [7.683, 5.137, 8.655], [6.859, 2.302, 16.53], [4.848, 4.446, 7.377], [6.923, 8.059, 5.899], [3.56, 4.6, 5.124], [10.216, 6.306, 9.449], [4.759, 4.422, 11.564], [0.083, 6.417, 7.888], [1.668, 10.046, 9.376], [8.781, 2.547, 7.849], [7.039, 0.312, 10.396], [10.753, 7.127, 14.658], [3.733, 8.604, 11.175], [3.77, 9.293, 12.699], [0.452, 0.403, 5.721], [3.29, 1.501, 11.314], [10.4, 6.648, 6.278], [6.131, 1.59, 6.402], [0.675, 5.299, 10.225], [6.061, 4.274, 18.771], [1.228, 3.154, 5.326], [0.927, 4.631, 11.687], [7.602, 1.926, 6.961], [0.953, 1.858, 6.288], [10.161, 7.75, 10.156], [5.069, 4.354, 5.77], [8.726, 5.758, 9.689], [5.04, 9.277, 10.452], [6.547, 2.529, 11.231], [2.431, 1.623, 6.897], [10.278, 2.245, 7.342], [1.726, 1.598, 11.406], [7.854, 1.649, 10.72], [3.51, 1.493, 8.089], [5.62, 2.829, 5.45], [5.017, 1.381, 7.555], [9.016, 8.196, 11.235], [6.319, 4.167, 11.23], [8.871, 6.285, 5.791], [3.655, 5.514, 11.138], [0.96, 0.73, 10.215], [7.275, 6.494, 6.133], [6.682, -0.168, 13.29], [4.683, 5.147, 18.668], [2.263, 4.556, 7.387], [8.531, 4.134, 7.717], [7.116, 4.813, 12.442], [10.399, 9.663, 6.654], [6.222, 5.468, 5.378], [3.064, 0.186, 8.898], [2.385, 5.224, 12.075], [7.186, 9.444, 6.714], [8.272, 5.798, 14.783], [4.695, 9.988, 23.567], [4.864, 8.991, 19.431], [10.021, 7.615, 19.367], [9.931, 2.342, 21.565], [8.191, 7.548, 23.521], [8.197, 9.991, 23.569], [6.442, 3.589, 23.149], [6.618, 2.422, 19.577], [8.194, 0.931, 22.044], [0.888, 8.945, 19.838], [8.099, 1.077, 19.971], [4.692, 2.295, 23.516], [1.292, 7.866, 16.163], [4.697, 6.175, 22.043], [9.944, -0.189, 21.755], [5.385, 5.649, 14.838], [4.691, 4.738, 23.575], [10.316, 8.433, 17.418], [2.937, 2.335, 21.564], [1.197, 4.735, 23.579], [9.939, 7.589, 21.564], [6.446, -0.188, 21.752], [8.166, 6.33, 19.893], [4.768, 9.246, 15.516], [7.78, 3.663, 16.547], [2.846, 1.976, 19.214], [6.238, 1.591, 17.828], [9.625, 0.845, 17.702], [6.446, 8.84, 23.141], [6.44, 2.339, 21.561], [8.126, 5.077, 18.167], [8.192, 4.74, 23.579], [9.91, 1.907, 19.293], [8.492, 3.453, 19.246], [1.187, 2.293, 23.52], [9.941, 3.59, 23.154], [6.559, 7.852, 19.3], [6.446, 5.06, 21.759], [4.728, 1.634, 19.936], [8.194, 6.178, 22.049], [4.824, 6.317, 19.794], [6.99, 6.674, 17.642], [2.948, 8.837, 23.142], [1.198, 6.172, 22.047], [8.554, 9.728, 17.277], [4.531, 5.892, 17.235], [2.953, 7.584, 21.557], [8.186, 2.297, 23.522], [4.701, 7.546, 23.515], [9.945, 5.063, 21.767], [2.764, 8.6, 19.646], [4.694, 0.926, 22.042], [1.398, 5.029, 18.302], [1.328, 6.345, 19.806], [8.365, 8.821, 19.166], [1.163, 1.206, 20.018], [1.202, 7.543, 23.514], [3.975, 1.452, 14.198], [2.945, 5.057, 21.757], [9.945, 8.842, 23.147], [0.963, 3.143, 18.495], [8.254, 8.773, 15.609], [1.195, 9.984, 23.572], [6.914, 4.392, 14.41], [4.446, 9.941, 17.569], [3.358, 4.181, 18.83], [2.942, -0.191, 21.753], [1.193, 0.925, 22.046], [2.943, 3.589, 23.149], [3.003, -0.004, 18.91], [6.446, 7.588, 21.557], [3.581, 1.523, 17.082], [9.429, 0.431, 14.261], [2.959, 8.39, 17.586], [10.002, 5.772, 18.02], [5.603, 2.992, 15.714], [6.521, 7.682, 15.74], [7.489, 0.892, 15.967], [10.344, 4.961, 12.834], [6.408, 9.178, 17.531], [7.72, 0.808, 14.22], [3.106, 3.972, 15.398], [10.013, 0.454, 12.649], [7.376, 2.511, 13.924], [3.902, 2.419, 15.598], [4.983, 0.947, 12.44], [3.447, 8.862, 14.432], [3.711, 5.63, 15.683], [9.623, 9.588, 11.696], [2.009, 5.937, 16.633], [3.158, 7.113, 14.765], [1.055, 3.064, 11.398], [1.176, 0.852, 12.752], [9.596, 6.3, 13.73]]}, "notes_on_the_results": {"known_limit": "Where our DFT code holds a lanthanide's 4f shell in the core, it uses pslibrary's PAW files with an added f projector. That projector was set by agreement with VASP, so a repeat in VASP isn't wholly independent. "}, "run_times": ["melt and quench of 2 cells with the learned potential PET-MAD, 64 runs (167 atoms): 2,056 to 4,812 s each on 4 vCPUs (AMD EPYC, Intel Xeon).", "r²SCAN relaxation in our DFT code, 127 runs (167 atoms): 103 to 2,742 s each on 16 vCPUs (AMD EPYC, Intel Xeon).", "HSE06 single point in our DFT code, 4 runs (167 atoms): 572 to 2,752 s each on 16 vCPUs (AMD EPYC, Intel Xeon)."]}